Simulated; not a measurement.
{"series": "exchange with a surface group, as the crystal changes (reaction: SnH₄(g) + H* → SnH₃* + H₂(g); face: (001)-2×1; cover of the other sites: H)", "what_changes": "the crystal", "about": "These values are gathered from the members' own records, and the series may have further members that aren't given here. A pair of members is compared in the methods that have both. The methods disagree on it if two put it in opposite orders, each by more than any stated margin, and it's otherwise too close to tell if one is within that margin. Signs are counted likewise. A percentage is null where the mean size is within the margin. Agreement between methods doesn't show that they're right.", "quantities": [{"quantity": "the barrier from the lowest earlier minimum on the surface to the saddle, in eV", "methods_and_checks": ["Plane-wave PAW DFT on slabs in the DFT code, with no zero-point terms. A learned potential proposed the structures, r²SCAN+rVV10 converged them, and any other method is a single point on those. This sort of step hasn't been checked against measurements. Where 17 of our saddles' energies from the gas were set against experiments, mostly for small molecules on silicon and metals, r²SCAN+rVV10 was off by 0.38 eV on average (70% of their mean size), and too low in 16. On the same structures the error was 0.30 eV (55%) in rev-vdW-DF2, 0.28 eV (51%) in RPBE. RPBE has no dispersion term, so can put a state that dispersion binds, as it does a large adsorbed molecule, far too high. The methods' agreement is therefore also counted without it. A value “on a cluster” is a hybrid's on the slab, corrected to the named method on a cluster that is cut from it, and so isn't independent of that hybrid's."], "members": [{"member": "Ge, at a surface Ge atom", "r²SCAN+rVV10": 1.65, "CCSD(T) on a cluster": 2.02, "HSE06-D3(BJ)": 1.7, "rev-vdW-DF2": 1.42, "RPBE": 1.5, "ωB97M-V on a cluster": 2.05}, {"member": "Si, at a surface Si atom", "r²SCAN+rVV10": 2.04, "CCSD(T) on a cluster": 2.18, "HSE06-D3(BJ)": 2.12, "rev-vdW-DF2": 1.88, "RPBE": 1.88, "ωB97M-V": 2.3}], "agreement": {"margin": 0.03, "all methods but CCSD(T) on a cluster and RPBE and ωB97M-V on a cluster": {"on_each_member's_sign": {"agree": 2, "disagree": 0}, "on_each_pair's_order": {"agree": 1, "disagree": 0}}, "all methods": {"on_each_member's_sign": {"agree": 2, "disagree": 0}, "on_each_pair's_order": {"agree": 1, "disagree": 0}}, "HSE06-D3(BJ) against r²SCAN+rVV10": {"on_each_member's_sign": {"agree": 2, "disagree": 0}, "on_each_pair's_order": {"agree": 1, "disagree": 0}, "mean_difference": 0.065, "mean_absolute_difference_as_percent_of_the_mean_size": 3.5, "mean_absolute_difference_in_changes_between_members_as_percent_of_their_mean_size": 7.7}, "rev-vdW-DF2 against r²SCAN+rVV10": {"on_each_member's_sign": {"agree": 2, "disagree": 0}, "on_each_pair's_order": {"agree": 1, "disagree": 0}, "mean_difference": -0.195, "mean_absolute_difference_as_percent_of_the_mean_size": 10.6, "mean_absolute_difference_in_changes_between_members_as_percent_of_their_mean_size": 17.9}, "CCSD(T) on a cluster against r²SCAN+rVV10": {"on_each_member's_sign": {"agree": 2, "disagree": 0}, "on_each_pair's_order": {"agree": 1, "disagree": 0}, "mean_difference": 0.255, "mean_absolute_difference_as_percent_of_the_mean_size": 13.8, "mean_absolute_difference_in_changes_between_members_as_percent_of_their_mean_size": 59.0}, "RPBE against r²SCAN+rVV10": {"on_each_member's_sign": {"agree": 2, "disagree": 0}, "on_each_pair's_order": {"agree": 1, "disagree": 0}, "mean_difference": -0.155, "mean_absolute_difference_as_percent_of_the_mean_size": 8.4, "mean_absolute_difference_in_changes_between_members_as_percent_of_their_mean_size": 2.6}}}, {"quantity": "the largest rise on the whole way from the reactants to the products, any desorption included, in eV", "methods_and_checks": ["Plane-wave PAW DFT on slabs in the DFT code, with no zero-point terms. A learned potential proposed the structures, r²SCAN+rVV10 converged them, and any other method is a single point on those. This sort of step hasn't been checked against measurements. Where 17 of our saddles' energies from the gas were set against experiments, mostly for small molecules on silicon and metals, r²SCAN+rVV10 was off by 0.38 eV on average (70% of their mean size), and too low in 16. On the same structures the error was 0.30 eV (55%) in rev-vdW-DF2, 0.28 eV (51%) in RPBE. RPBE has no dispersion term, so can put a state that dispersion binds, as it does a large adsorbed molecule, far too high. The methods' agreement is therefore also counted without it. A value “on a cluster” is a hybrid's on the slab, corrected to the named method on a cluster that is cut from it, and so isn't independent of that hybrid's."], "members": [{"member": "Ge, at a surface Ge atom", "r²SCAN+rVV10": 1.65, "CCSD(T) on a cluster": 2.02, "HSE06-D3(BJ)": 1.7, "rev-vdW-DF2": 1.42, "RPBE": 1.71, "ωB97M-V on a cluster": 2.05}, {"member": "Si, at a surface Si atom", "r²SCAN+rVV10": 2.04, "CCSD(T) on a cluster": 2.18, "HSE06-D3(BJ)": 2.12, "rev-vdW-DF2": 1.88, "RPBE": 2.1, "ωB97M-V": 2.3}], "agreement": {"margin": 0.03, "all methods but CCSD(T) on a cluster and RPBE and ωB97M-V on a cluster": {"on_each_member's_sign": {"agree": 2, "disagree": 0}, "on_each_pair's_order": {"agree": 1, "disagree": 0}}, "all methods": {"on_each_member's_sign": {"agree": 2, "disagree": 0}, "on_each_pair's_order": {"agree": 1, "disagree": 0}}, "HSE06-D3(BJ) against r²SCAN+rVV10": {"on_each_member's_sign": {"agree": 2, "disagree": 0}, "on_each_pair's_order": {"agree": 1, "disagree": 0}, "mean_difference": 0.065, "mean_absolute_difference_as_percent_of_the_mean_size": 3.5, "mean_absolute_difference_in_changes_between_members_as_percent_of_their_mean_size": 7.7}, "rev-vdW-DF2 against r²SCAN+rVV10": {"on_each_member's_sign": {"agree": 2, "disagree": 0}, "on_each_pair's_order": {"agree": 1, "disagree": 0}, "mean_difference": -0.195, "mean_absolute_difference_as_percent_of_the_mean_size": 10.6, "mean_absolute_difference_in_changes_between_members_as_percent_of_their_mean_size": 17.9}, "CCSD(T) on a cluster against r²SCAN+rVV10": {"on_each_member's_sign": {"agree": 2, "disagree": 0}, "on_each_pair's_order": {"agree": 1, "disagree": 0}, "mean_difference": 0.255, "mean_absolute_difference_as_percent_of_the_mean_size": 13.8, "mean_absolute_difference_in_changes_between_members_as_percent_of_their_mean_size": 59.0}, "RPBE against r²SCAN+rVV10": {"on_each_member's_sign": {"agree": 2, "disagree": 0}, "on_each_pair's_order": {"agree": 1, "disagree": 0}, "mean_difference": 0.06, "mean_absolute_difference_as_percent_of_the_mean_size": 3.3, "mean_absolute_difference_in_changes_between_members_as_percent_of_their_mean_size": 0.0}}}, {"quantity": "the saddle's energy from the gas, in eV", "methods_and_checks": ["Plane-wave PAW DFT on slabs in the DFT code, with no zero-point terms. A learned potential proposed the structures, r²SCAN+rVV10 converged them, and any other method is a single point on those. This sort of step hasn't been checked against measurements. Where 17 of our saddles' energies from the gas were set against experiments, mostly for small molecules on silicon and metals, r²SCAN+rVV10 was off by 0.38 eV on average (70% of their mean size), and too low in 16. On the same structures the error was 0.30 eV (55%) in rev-vdW-DF2, 0.28 eV (51%) in RPBE. RPBE has no dispersion term, so can put a state that dispersion binds, as it does a large adsorbed molecule, far too high. The methods' agreement is therefore also counted without it. A value “on a cluster” is a hybrid's on the slab, corrected to the named method on a cluster that is cut from it, and so isn't independent of that hybrid's."], "members": [{"member": "Ge, at a surface Ge atom", "r²SCAN+rVV10": 1.41, "CCSD(T) on a cluster": 1.67, "HSE06-D3(BJ)": 1.32, "rev-vdW-DF2": 1.21, "RPBE": 1.71, "ωB97M-V on a cluster": 1.69}, {"member": "Si, at a surface Si atom", "r²SCAN+rVV10": 1.81, "CCSD(T) on a cluster": 1.87, "HSE06-D3(BJ)": 1.75, "rev-vdW-DF2": 1.66, "RPBE": 2.1, "ωB97M-V": 1.98}], "agreement": {"margin": 0.03, "all methods but CCSD(T) on a cluster and RPBE and ωB97M-V on a cluster": {"on_each_member's_sign": {"agree": 2, "disagree": 0}, "on_each_pair's_order": {"agree": 1, "disagree": 0}}, "all methods": {"on_each_member's_sign": {"agree": 2, "disagree": 0}, "on_each_pair's_order": {"agree": 1, "disagree": 0}}, "HSE06-D3(BJ) against r²SCAN+rVV10": {"on_each_member's_sign": {"agree": 2, "disagree": 0}, "on_each_pair's_order": {"agree": 1, "disagree": 0}, "mean_difference": -0.075, "mean_absolute_difference_as_percent_of_the_mean_size": 4.7, "mean_absolute_difference_in_changes_between_members_as_percent_of_their_mean_size": 7.5}, "rev-vdW-DF2 against r²SCAN+rVV10": {"on_each_member's_sign": {"agree": 2, "disagree": 0}, "on_each_pair's_order": {"agree": 1, "disagree": 0}, "mean_difference": -0.175, "mean_absolute_difference_as_percent_of_the_mean_size": 10.9, "mean_absolute_difference_in_changes_between_members_as_percent_of_their_mean_size": 12.5}, "CCSD(T) on a cluster against r²SCAN+rVV10": {"on_each_member's_sign": {"agree": 2, "disagree": 0}, "on_each_pair's_order": {"agree": 1, "disagree": 0}, "mean_difference": 0.16, "mean_absolute_difference_as_percent_of_the_mean_size": 9.9, "mean_absolute_difference_in_changes_between_members_as_percent_of_their_mean_size": 50.0}, "RPBE against r²SCAN+rVV10": {"on_each_member's_sign": {"agree": 2, "disagree": 0}, "on_each_pair's_order": {"agree": 1, "disagree": 0}, "mean_difference": 0.295, "mean_absolute_difference_as_percent_of_the_mean_size": 18.3, "mean_absolute_difference_in_changes_between_members_as_percent_of_their_mean_size": 2.5}}}, {"quantity": "the adsorption energy, in eV", "methods_and_checks": ["Plane-wave PAW DFT on slabs in the DFT code, with no zero-point terms. A learned potential proposed the structures, r²SCAN+rVV10 converged them, and any other method is a single point on those. This sort of step hasn't been checked against measurements. Where 17 of our saddles' energies from the gas were set against experiments, mostly for small molecules on silicon and metals, r²SCAN+rVV10 was off by 0.38 eV on average (70% of their mean size), and too low in 16. On the same structures the error was 0.30 eV (55%) in rev-vdW-DF2, 0.28 eV (51%) in RPBE. RPBE has no dispersion term, so can put a state that dispersion binds, as it does a large adsorbed molecule, far too high. The methods' agreement is therefore also counted without it. A value “on a cluster” is a hybrid's on the slab, corrected to the named method on a cluster that is cut from it, and so isn't independent of that hybrid's."], "members": [{"member": "Ge, at a surface Ge atom", "r²SCAN+rVV10": -0.25, "CCSD(T) on a cluster": -0.35, "HSE06-D3(BJ)": -0.39, "rev-vdW-DF2": -0.21, "RPBE": 0.21, "ωB97M-V on a cluster": -0.36}, {"member": "Si, at a surface Si atom", "r²SCAN+rVV10": -0.22, "CCSD(T) on a cluster": -0.32, "HSE06-D3(BJ)": -0.37, "rev-vdW-DF2": -0.22, "RPBE": 0.22, "ωB97M-V": -0.32}], "agreement": {"margin": 0.03, "all methods but CCSD(T) on a cluster and RPBE and ωB97M-V on a cluster": {"on_each_member's_sign": {"agree": 2, "disagree": 0}, "on_each_pair's_order": {"agree": 0, "disagree": 0, "too_close_to_tell": 1}}, "all methods": {"on_each_member's_sign": {"agree": 0, "disagree": 2}, "on_each_pair's_order": {"agree": 0, "disagree": 0, "too_close_to_tell": 1}}, "HSE06-D3(BJ) against r²SCAN+rVV10": {"on_each_member's_sign": {"agree": 2, "disagree": 0}, "on_each_pair's_order": {"agree": 0, "disagree": 0, "too_close_to_tell": 1}, "mean_difference": -0.145, "mean_absolute_difference_as_percent_of_the_mean_size": 61.7, "mean_absolute_difference_in_changes_between_members_as_percent_of_their_mean_size": null}, "rev-vdW-DF2 against r²SCAN+rVV10": {"on_each_member's_sign": {"agree": 2, "disagree": 0}, "on_each_pair's_order": {"agree": 0, "disagree": 0, "too_close_to_tell": 1}, "mean_difference": 0.02, "mean_absolute_difference_as_percent_of_the_mean_size": 8.5, "mean_absolute_difference_in_changes_between_members_as_percent_of_their_mean_size": null}, "CCSD(T) on a cluster against r²SCAN+rVV10": {"on_each_member's_sign": {"agree": 2, "disagree": 0}, "on_each_pair's_order": {"agree": 0, "disagree": 0, "too_close_to_tell": 1}, "mean_difference": -0.1, "mean_absolute_difference_as_percent_of_the_mean_size": 42.6, "mean_absolute_difference_in_changes_between_members_as_percent_of_their_mean_size": null}, "RPBE against r²SCAN+rVV10": {"on_each_member's_sign": {"agree": 0, "disagree": 2}, "on_each_pair's_order": {"agree": 0, "disagree": 0, "too_close_to_tell": 1}, "mean_difference": 0.45, "mean_absolute_difference_as_percent_of_the_mean_size": 191.5, "mean_absolute_difference_in_changes_between_members_as_percent_of_their_mean_size": null}}}, {"quantity": "the reaction energy, in eV", "methods_and_checks": ["Plane-wave PAW DFT on slabs in the DFT code, with no zero-point terms. A learned potential proposed the structures, r²SCAN+rVV10 converged them, and any other method is a single point on those. This sort of step hasn't been checked against measurements. Where 17 of our saddles' energies from the gas were set against experiments, mostly for small molecules on silicon and metals, r²SCAN+rVV10 was off by 0.38 eV on average (70% of their mean size), and too low in 16. On the same structures the error was 0.30 eV (55%) in rev-vdW-DF2, 0.28 eV (51%) in RPBE. RPBE has no dispersion term, so can put a state that dispersion binds, as it does a large adsorbed molecule, far too high. The methods' agreement is therefore also counted without it. A value “on a cluster” is a hybrid's on the slab, corrected to the named method on a cluster that is cut from it, and so isn't independent of that hybrid's."], "members": [{"member": "Ge, at a surface Ge atom", "r²SCAN+rVV10": -0.66, "CCSD(T) on a cluster": -0.76, "HSE06-D3(BJ)": -0.78, "rev-vdW-DF2": -0.69, "RPBE": -0.42, "ωB97M-V on a cluster": -0.68}, {"member": "Si, at a surface Si atom", "r²SCAN+rVV10": -0.48, "CCSD(T) on a cluster": -0.49, "HSE06-D3(BJ)": -0.62, "rev-vdW-DF2": -0.51, "RPBE": -0.23, "ωB97M-V": -0.43}], "agreement": {"margin": 0.03, "all methods but CCSD(T) on a cluster and RPBE and ωB97M-V on a cluster": {"on_each_member's_sign": {"agree": 2, "disagree": 0}, "on_each_pair's_order": {"agree": 1, "disagree": 0}}, "all methods": {"on_each_member's_sign": {"agree": 2, "disagree": 0}, "on_each_pair's_order": {"agree": 1, "disagree": 0}}, "HSE06-D3(BJ) against r²SCAN+rVV10": {"on_each_member's_sign": {"agree": 2, "disagree": 0}, "on_each_pair's_order": {"agree": 1, "disagree": 0}, "mean_difference": -0.13, "mean_absolute_difference_as_percent_of_the_mean_size": 22.8, "mean_absolute_difference_in_changes_between_members_as_percent_of_their_mean_size": 11.1}, "rev-vdW-DF2 against r²SCAN+rVV10": {"on_each_member's_sign": {"agree": 2, "disagree": 0}, "on_each_pair's_order": {"agree": 1, "disagree": 0}, "mean_difference": -0.03, "mean_absolute_difference_as_percent_of_the_mean_size": 5.3, "mean_absolute_difference_in_changes_between_members_as_percent_of_their_mean_size": 0.0}, "CCSD(T) on a cluster against r²SCAN+rVV10": {"on_each_member's_sign": {"agree": 2, "disagree": 0}, "on_each_pair's_order": {"agree": 1, "disagree": 0}, "mean_difference": -0.055, "mean_absolute_difference_as_percent_of_the_mean_size": 9.6, "mean_absolute_difference_in_changes_between_members_as_percent_of_their_mean_size": 50.0}, "RPBE against r²SCAN+rVV10": {"on_each_member's_sign": {"agree": 2, "disagree": 0}, "on_each_pair's_order": {"agree": 1, "disagree": 0}, "mean_difference": 0.245, "mean_absolute_difference_as_percent_of_the_mean_size": 43.0, "mean_absolute_difference_in_changes_between_members_as_percent_of_their_mean_size": 5.6}}}]}